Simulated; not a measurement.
{"formula": "Na3La2AcSe6", "space_group": "C2/m", "property": "spin–orbit splittings at the band edges", "method": {"name": "r²SCAN with spin–orbit coupling", "program": "dft", "known_error": "In our tests on 11 semiconductors with no atom heavier than tellurium, r²SCAN's split-off energies were typically 5% under the measured ones (in Carrier and Wei, arXiv:cond-mat/0403409), while its gaps are usually too narrow, and its spin splittings have had only one test against measurement (Sakano et al., arXiv:1205.3005)."}, "notes": ["The bands, and so the gap, were made self-consistent with spin–orbit coupling, with no atom moved.", "The crystal has an inversion, which with time reversal keeps every level twofold, so no band's spins are split.", "Coordinates of k are in the reciprocal axes of the conventional cell.", "The remaining notes are on the crystal's structure and ground state.", "The gap in r²SCAN+rVV10 is typically 20 to 30% too narrow, by our tests."], "structure": {"cell": {"a": 7.616, "b": 13.192, "c": 7.31, "beta": 110.34}, "sites": [["Na", "2a", 0, 0, 0], ["Na", "4g", 0, 0.3333, 0], ["La", "4h", 0, 0.1667, 0.5], ["Ac", "2d", 0, 0.5, 0.5], ["Se", "4i", 0.2412, 0, 0.7455], ["Se", "8j", 0.2483, 0.1703, 0.2561]], "relaxed_in": "r²SCAN+rVV10", "starting_structure": "a calculated one from the Alexandria database"}, "values": {"r²SCAN_gap_without_the_coupling_eV": 2.54, "r²SCAN_gap_with_the_coupling_eV": 2.48, "valence_top_at": "Γ", "conduction_bottom_at": "zone-boundary point k = (0, 1, 0)", "valence_spin_splitting_meV": 0, "valence_spin_splitting_coefficient_α_eV_Å": 0, "conduction_spin_splitting_meV": 0, "conduction_spin_splitting_coefficient_α_eV_Å": 0}, "ground_state": {"method": "r²SCAN+rVV10", "program": "dft", "energy_above_hull_meV_per_atom": 2, "magnetic_order": "none"}, "notes_on_the_results": {"notes": ["Without the coupling, neither edge is a threefold level that lies clear of the other bands, so no split-off energy is given."]}, "run_times": {"this_property": ["r²SCAN single point, 2 runs (12 atoms): 20 s (30 k-points) and 50 s (5×5×5 k-mesh) on 4 vCPUs (Intel Xeon).", "r²SCAN single point with band energies (12 atoms, 30 k-points, bands at 78 k-points): 27 s on 16 vCPUs (Intel Xeon).", "r²SCAN single point with band energies (12 atoms, 30 k-points, bands at 33 k-points): 36 s on 4 vCPUs (Intel Xeon).", "r²SCAN+SOC single point with band energies (12 atoms, 30 k-points, with a search for the band edges over many further k-points): 13 min on 16 vCPUs (Intel Xeon).", "Together these used 3.7 vCPU-hours."]}}